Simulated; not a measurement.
{"formula": "C12H12AgN3O3S", "space_group": "P-1", "property": "electric field gradients and quadrupole couplings", "method": {"name": "r²SCAN+rVV10", "program": "dft", "known_error": "In our tests on 74 crystals, 83 quadrupole couplings of various elements lay typically 10% from the measured ones, and within 25% four times in five, though small ones can be far off."}, "notes": ["The gradients are for atoms at rest. Vzz is the tensor's principal value of largest size. A coupling is the size of eQVzz/h, for the isotope's tabulated quadrupole moment Q (Stone, IAEA, INDC(NDS)-0833, 2021). A site's number counts its element's sites in the structure's order.", "Our tests had no ²H, and no ¹⁴N in a molecule. Where water or a CH₃, NH₃ or NH₄ group turns, a measured coupling is an average, and can be far smaller.", "The remaining notes are on the crystal's structure and ground state.", "r²SCAN+rVV10 puts Cu's and Ag's filled d levels too high, so such a compound's gap is typically 0.6 to 1.1 eV too narrow, and can close."], "caution": "Some of these results are doubtful; see the notes after them.", "values": {"sites": {"Ag": {"Vzz_1e21_V_per_m2": 8.25, "asymmetry": 0.67}, "C1": {"Vzz_1e21_V_per_m2": 3.16, "asymmetry": 0.78}, "C2": {"Vzz_1e21_V_per_m2": 3.35, "asymmetry": 0.43}, "C3": {"Vzz_1e21_V_per_m2": 2.96, "asymmetry": 0.08}, "C4": {"Vzz_1e21_V_per_m2": 3.03, "asymmetry": 0.69}, "C5": {"Vzz_1e21_V_per_m2": 2.92, "asymmetry": 0.75}, "C6": {"Vzz_1e21_V_per_m2": 2.9, "asymmetry": 0.11}, "C7": {"Vzz_1e21_V_per_m2": 2.89, "asymmetry": 0.74}, "C8": {"Vzz_1e21_V_per_m2": 2.55, "asymmetry": 0.51}, "C9": {"Vzz_1e21_V_per_m2": 3.09, "asymmetry": 0.11}, "C10": {"Vzz_1e21_V_per_m2": 2.89, "asymmetry": 0.07}, "C11": {"Vzz_1e21_V_per_m2": 3.47, "asymmetry": 0.37}, "C12": {"Vzz_1e21_V_per_m2": 2.92, "asymmetry": 0.45}, "O1": {"Vzz_1e21_V_per_m2": 21.3, "asymmetry": 0.95, "isotope": "17O", "quadrupole_coupling_size_MHz": 13.2, "highest_NQR_line_MHz": 3.51}, "O2": {"Vzz_1e21_V_per_m2": 21.9, "asymmetry": 0.68, "isotope": "17O", "quadrupole_coupling_size_MHz": 13.6, "highest_NQR_line_MHz": 3.79}, "O3": {"Vzz_1e21_V_per_m2": 21.2, "asymmetry": 0.89, "isotope": "17O", "quadrupole_coupling_size_MHz": 13.2, "highest_NQR_line_MHz": 3.54}, "N1": {"Vzz_1e21_V_per_m2": -7.51, "asymmetry": 0.23, "Vzz_axis": "at 59° to its shortest bond (to C)", "isotope": "14N", "quadrupole_coupling_size_MHz": 3.71, "highest_NQR_line_MHz": 3.0}, "N2": {"Vzz_1e21_V_per_m2": -7.53, "asymmetry": 0.28, "Vzz_axis": "at 59° to its shortest bond (to C)", "isotope": "14N", "quadrupole_coupling_size_MHz": 3.72, "highest_NQR_line_MHz": 3.05}, "N3": {"Vzz_1e21_V_per_m2": 0.41, "asymmetry": 0.61, "Vzz_axis": "towards a neighbouring O", "isotope": "14N", "quadrupole_coupling_size_MHz": 0.202, "highest_NQR_line_MHz": 0.182}, "H1": {"Vzz_1e21_V_per_m2": 2.86, "asymmetry": 0.08, "isotope": "2H", "quadrupole_coupling_size_MHz": 0.198, "highest_NQR_line_MHz": 0.152}, "H2": {"Vzz_1e21_V_per_m2": 2.71, "asymmetry": 0.0, "isotope": "2H", "quadrupole_coupling_size_MHz": 0.187, "highest_NQR_line_MHz": 0.141}, "H3": {"Vzz_1e21_V_per_m2": 2.76, "asymmetry": 0.06, "isotope": "2H", "quadrupole_coupling_size_MHz": 0.191, "highest_NQR_line_MHz": 0.146}, "H4": {"Vzz_1e21_V_per_m2": 2.84, "asymmetry": 0.07, "isotope": "2H", "quadrupole_coupling_size_MHz": 0.196, "highest_NQR_line_MHz": 0.151}, "H5": {"Vzz_1e21_V_per_m2": 2.82, "asymmetry": 0.08, "isotope": "2H", "quadrupole_coupling_size_MHz": 0.195, "highest_NQR_line_MHz": 0.15}, "H6": {"Vzz_1e21_V_per_m2": 2.66, "asymmetry": 0.01, "isotope": "2H", "quadrupole_coupling_size_MHz": 0.184, "highest_NQR_line_MHz": 0.139}, "H7": {"Vzz_1e21_V_per_m2": 2.74, "asymmetry": 0.06, "isotope": "2H", "quadrupole_coupling_size_MHz": 0.189, "highest_NQR_line_MHz": 0.145}, "H8": {"Vzz_1e21_V_per_m2": 2.85, "asymmetry": 0.06, "isotope": "2H", "quadrupole_coupling_size_MHz": 0.197, "highest_NQR_line_MHz": 0.15}, "H9": {"Vzz_1e21_V_per_m2": 2.77, "asymmetry": 0.08, "isotope": "2H", "quadrupole_coupling_size_MHz": 0.192, "highest_NQR_line_MHz": 0.148}, "H10": {"Vzz_1e21_V_per_m2": 2.91, "asymmetry": 0.06, "isotope": "2H", "quadrupole_coupling_size_MHz": 0.201, "highest_NQR_line_MHz": 0.153}, "H11": {"Vzz_1e21_V_per_m2": 2.71, "asymmetry": 0.04, "isotope": "2H", "quadrupole_coupling_size_MHz": 0.187, "highest_NQR_line_MHz": 0.142}, "H12": {"Vzz_1e21_V_per_m2": 2.66, "asymmetry": 0.04, "isotope": "2H", "quadrupole_coupling_size_MHz": 0.184, "highest_NQR_line_MHz": 0.139}, "S": {"Vzz_1e21_V_per_m2": -23.0, "asymmetry": 0.62, "isotope": "33S", "quadrupole_coupling_size_MHz": 38.6, "highest_NQR_line_MHz": 20.5}}}, "structure": {"cell": {"a": 7.502, "b": 7.843, "c": 12.008, "alpha": 88.41, "beta": 77.82, "gamma": 69.57}, "sites": [["Ag", "2i", 0.2225, 0.3275, 0.2208], ["C", "2i", 0.061, 0.7717, 0.9043], ["C", "2i", 0.0827, 0.7646, 0.1006], ["C", "2i", 0.0928, 0.267, 0.8747], ["C", "2i", 0.0884, 0.7844, 0.5848], ["C", "2i", 0.1436, 0.4785, 0.5752], ["C", "2i", 0.1611, 0.7827, 0.9869], ["C", "2i", 0.1838, 0.2754, 0.9624], ["C", "2i", 0.1847, 0.7749, 0.1932], ["C", "2i", 0.225, 0.7711, 0.4844], ["C", "2i", 0.2824, 0.4521, 0.475], ["C", "2i", 0.3232, 0.6015, 0.4267], ["C", "2i", 0.4696, 0.5806, 0.3176], ["O", "2i", 0.3597, 0.0881, 0.6305], ["O", "2i", 0.386, 0.0372, 0.2964], ["O", "2i", 0.3798, 0.8529, 0.7337], ["N", "2i", 0.0457, 0.6417, 0.6298], ["N", "2i", 0.1092, 0.256, 0.0716], ["N", "2i", 0.4489, 0.9682, 0.689], ["H", "2i", 0.0102, 0.9145, 0.6315], ["H", "2i", 0.0852, 0.7998, 0.2766], ["H", "2i", 0.1183, 0.788, 0.8157], ["H", "2i", 0.109, 0.3638, 0.6129], ["H", "2i", 0.1601, 0.2813, 0.7875], ["H", "2i", 0.2508, 0.8799, 0.1798], ["H", "2i", 0.2583, 0.8898, 0.4527], ["H", "2i", 0.2969, 0.8081, 0.9616], ["H", "2i", 0.3206, 0.3, 0.9452], ["H", "2i", 0.3581, 0.3161, 0.4361], ["H", "2i", 0.4065, 0.5458, 0.6864], ["H", "2i", 0.5185, 0.6968, 0.3073], ["S", "2i", 0.3808, 0.555, 0.1906]], "relaxed_in": "r²SCAN+rVV10", "starting_structure": "a measured one from the Crystallography Open Database"}, "ground_state": {"method": "r²SCAN+rVV10", "program": "dft", "energy_above_hull_meV_per_atom": 352, "magnetic_order": "none"}, "notes_on_the_results": {"notes": ["By Löwdin's projections, N1's p orbital along the axis of Vzz holds 1.59 electrons, and the two across it 1.18 each on average; N2's p orbital along the axis of Vzz holds 1.59 electrons, and the two across it 1.18 each on average; N3's p orbital along the axis of Vzz holds 0.98 electrons, and the two across it 1.07 each on average. These counts move charge from anions to cations, so they compare only between sites with like neighbours, and to about 0.03 electron. In our tests such counts followed large changes of a gradient, but not always those of about 10%.", "Where the asymmetry is near 1, Vzz's sign and axis say little.", "The remaining notes are on the crystal's structure and ground state.", "Its volume ends 7% smaller than in the measured structure from which it began. The calculation leaves out thermal and zero-point expansion."]}, "run_times": {"this_property": ["r²SCAN+rVV10 single point with electric field gradients (64 atoms, 75 k-points): 31 s on 16 vCPUs (AMD EPYC).", "r²SCAN+rVV10 single point (64 atoms, 75 k-points): 64 s on 16 vCPUs (AMD EPYC).", "Together these used 25 vCPU-minutes."]}}